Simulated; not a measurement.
{"formula": "ZnSiO3", "space_group": "C2/c", "property": "barrier to an ion's migration", "of": {"ion": "Zn", "charge": 2, "mechanism": "interstitial", "path": "the easiest"}, "method": {"name": "HSE06 in a supercell, on paths from nudged elastic bands in the learned potential PET-MAD", "program": "The DFT code, with UPET 0.3.1 and ASE 3.30 for the paths", "known_error": "In our tests on 21 barriers of charged defects in insulators, nearly all of them vacancies, HSE06 missed the measured one by 0.16 eV on average and was too low in 17, where r²SCAN missed by 0.13 eV."}, "notes": ["The barrier is the least energy, above the lowest form of one isolated interstitial, at which the hops that were found join into an endless path. The energy to make the interstitial, its binding to other defects, and zero-point motion are left out.", "The supercell has 60 atoms and repeats every 9.2 Å, with the crystal's lattice held. The interstitial is made by adding Zn²⁺, against a uniform background charge, so no polaron goes with it. The lattice is r²SCAN's, and HSE06's own could give another barrier. The potential has no notion of charge, so its own energies may be those of another charge.", "The potential's own figures and the hops' lengths come from structures that the learned potential PET-MAD relaxed and DFT didn't. The potential was trained on r²SCAN, and has no notion of charge.", "HSE06 samples the supercell's whole zone with one special k-point.", "Within one search, any second potential only recalculates the energies, with no atom moved, and its figures aren't given here.", "An element's sites are numbered in the order in which the structure lists them.", "The search follows a limited number of forms and hops, and can miss a lower path.", "Fixed settings of the search for hops, unless a run says otherwise: BFGS relaxes the defect's forms to 0.015 eV/Å or for 150 steps, whichever comes first. Each hop is first relaxed halfway along, in up to 5 of the roomiest ways past the atoms in between. Only hops that may bear on a barrier, and a few more, get a band, by one of those ways. Another way gets one only if its middle lies below that band's top, so a lower way can be missed. A band starts with 5 to 9 images between its ends, and has springs of 1 eV/Å² and the improved tangent. FIRE moves it to 0.3 eV/Å or for 25 steps, and then, with its top image climbing and looser limits for the others, to 0.04 eV/Å or for 80 steps. A band that passes a resting place is split there. A top image that hasn't settled is then moved on its own, by BFGS. A hop is given up if its ends relax to other places, if over 0.12 eV/Å is left on its top image, or if an atom jumps over 2.2 Å between images. In a larger cell BFGS relaxes each form and saddle to 0.01 eV/Å or for 110 steps, with a saddle kept from moving along its unstable mode, or along its band if none is found. It counts as lost there if its fastest atom's distance to one of its 4 nearest neighbours changes by over 0.3 Å. Any band still running 120 minutes into the search is stopped, and so is any relaxation at 180 minutes.", "Fixed settings of the denser bands in PET-MAD: up to 12 hops that still have no saddle, and may decide the easiest path or the barrier that was asked for, get such bands from two starts, and keep the lower. Those have 7 to 35 images between their ends, whatever number the run has set, and springs of 5 eV/Å². FIRE moves them whole for up to 250 steps, and only then do their top images climb, by BFGS. They are given up 220 minutes into the search, and in this potential the search's other two limits on time are 180 minutes longer than usual.", "Fixed settings of DFT's correction of a hop: it takes up to 10 quasi-Newton steps, which start from the potential's force constants and move no atom over 0.2 Å. They end once the next is predicted to change the energy by under 0.02 eV, or 0.06 after the last that is allowed, and that change is added. A saddle whose first forces reach 0.15 eV/Å (rms) is also tested by a step off it, if any step is left. HSE06 takes its own such steps after the semilocal functional's, from that one's geometry and force constants wherever it has settled the cell.", "The remaining notes are on the crystal's structure and ground state.", "The measured crystal that matches it was made under high pressure, and may be only metastable at normal pressure.", "The gap in r²SCAN is typically 20 to 30% too narrow, by our tests."], "caution": "Some of these results are doubtful; see the notes after them.", "structure": {"cell": {"a": 9.8, "b": 9.204, "c": 5.294, "beta": 111.72}, "sites": [["Zn", "4e", 0, 0.109, 0.25], ["Zn", "4e", 0, 0.766, 0.25], ["Si", "8f", 0.1976, 0.4154, 0.2334], ["O", "8f", 0.1207, 0.2606, 0.1253], ["O", "8f", 0.1231, 0.0865, 0.644], ["O", "8f", 0.1448, 0.4735, 0.4737]], "relaxed_in": "r²SCAN", "starting_structure": "a measured one from the Crystallography Open Database"}, "values": {"barrier_eV": 0.81, "path_crosses_the_crystal": "along c", "hops_calculated_in_DFT": [{"between": "two like forms of the interstitial", "atoms_move_by_Å": [4.6, 1.42, 1.41], "saddle_above_the_lowest_form_eV": 0.81}, {"between": "two like forms of the interstitial", "atoms_move_in_step": false, "atoms_move_by_Å": [3.88, 2.83, 1.42, 1.41], "saddle_above_the_lowest_form_eV": 1.01}], "neighbours_of_the_ion_that_moves_farthest": {"at_the_limiting_saddle": "2 O at 1.84 Å, 4 more O at 2.28 to 2.33 Å and 2 Si at 2.61 Å", "nearest_other_atom_there": "Zn at 2.50 Å", "nearest_O_there_had_they_not_moved": "1.57 Å"}, "by_the_learned_potential_alone": {"barrier_without_size_correction_eV": null, "energies_along_the_limiting_hop_without_size_correction_eV": [0.0, 0.36, 0.52, 0.69, 0.79, 0.84, 0.8, 0.69, 0.52, 0.37, 0.0], "limiting_hop_bows_by_Å": 0.2}}, "ground_state": {"method": "r²SCAN", "program": "dft", "energy_above_hull_meV_per_atom": 28, "magnetic_order": "none"}, "notes_on_the_results": {"notes": ["As the potential relaxes it in this supercell, without DFT, the interstitial is a pair of Zn atoms 2.65 Å apart, in place of one on a site of Zn2.", "The barrier isn't corrected for the strain between the defect and its periodic copies, which is often worth 0.1 eV. The potential's correction, from a cell of 300 atoms (15.4 Å), wasn't applied, since its energies shift there against each other by up to 0.32 eV, which is more than strain would explain, so the cell's size may matter more than usual. With the larger cell's energies, the potential's own barrier would go from 0.84 to 0.58 eV. No elastic band was run there, and its forms and saddles were only relaxed again, so one of them may have turned into another.", "For comparison, r²SCAN by the DFT code puts the limiting saddle 0.78 eV above the same form of the interstitial, in the same supercell, where HSE06 has 0.81.", "On the interstitial as r²SCAN had relaxed it, HSE06 found forces of 0.14 eV/Å (rms), and took 1 step, which moved atoms by up to 0.04 Å. On the saddle as r²SCAN had relaxed it, HSE06 found forces of 0.14 eV/Å (rms), and took 1 step, which moved atoms by up to 0.05 Å.", "Of 13 candidate hops, the potential has a finished band for 11. With no correction for the cell's size, it has the limiting hop's top at 0.84 eV. The lowest hops that this calculation left to the potential are one in which 4 atoms move, but not in step, by 4.75, 2.83, 1.42 and 1.41 Å, with its top at 1.30 eV; one in which 3 atoms move together, by 3.19, 1.41 and 1.41 Å, at 1.33 eV; one in which 4 atoms move, but not in step, by 3.89, 3.72, 1.42 and 1.41 Å, at 1.40 eV. Those with no finished band include one in which 4 atoms move, by 2.83, 2.82, 1.42 and 1.41 Å, whose roughly relaxed middle lies at 2.35 eV.", "The potential's own barrier has no value, since the top of a hop that may decide the barrier changes from 0.84 to 0.58 eV between supercells of 60 and 300 atoms. Taken as they stand, its energies give 0.84 eV in this supercell."]}, "run_times": {"this_property": ["HSE06 single point, 7 runs: from 17 s (20 atoms, 18 k-points) to 29 s (61 atoms, 1 k-point, charged cell) on 16 vCPUs (AMD EPYC), summing to 2.8 min.", "r²SCAN single point, 11 runs: from 4 s (20 atoms, 18 k-points) to 16 s (61 atoms, 1 k-point, charged cell) on 4 vCPUs (AMD EPYC), summing to 2.1 min.", "The learned potential PET-MAD, relaxations and nudged elastic bands for an interstitial's hops, then single points of the smaller cell in PET-OMat (61 atoms, at least 11 paths, minima and saddles relaxed again with 301 atoms): 52 min on 16 vCPUs (Intel Xeon).", "The learned potential PET-MAD, finite-difference Hessian to precondition DFT's steps, 3 runs (61 atoms): 40 to 61 s each on 4 vCPUs (Intel Xeon), summing to 2.5 min.", "Together these used 15 vCPU-hours."]}}